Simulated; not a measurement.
{"formula": "ZnGeO3", "space_group": "R3c", "property": "core-level shift in X-ray photoemission", "of": {"line": "Ge 3d", "reference": "germanium, in space group 227"}, "method": {"name": "r²SCAN without spin–orbit coupling, with a core electron taken out of one atom in a supercell of 80 atoms, and the valence electrons relaxed (ΔSCF). Our own script subtracts the reference crystal's result", "program": "VASP 6.6.1, with our DFT code and pydefect 0.10.1 for a charged supercell's images", "known_error": "In our tests on 16 lines of oxides with a gap, 11 shifts were 0.4 to 1.5 eV above the measured ones, by 1.1 on average, and the others, which were Ti's and those of the narrow-gap Bi₂O₂Se, were up to 0.8 below them."}, "notes": ["The hole leaves the supercell charged. The screening part includes a correction of +0.53 eV for its periodic images, with the electrons' permittivity of 4.2 to 4.3 that our DFT code gives in r²SCAN.", "Where Ge is bonded to oxygen or fluorine, as here, its line is less sure than usual. In our tests on oxides, a second code's shifts differed from VASP's by 0.3 to 0.5 eV.", "Counted from the valence band's top, as the known error's measurements of such crystals are too, a shift tells as much of that top as of the atom's charge. Counted from the Fermi level, as most spectra are, the line would lie higher by up to that top's real distance from the conduction band. The top is r²SCAN's, whose error differs between kinds of state, so a small shift between two crystals with unlike tops may be the functional's.", "The reference is counted from its valence band's top, so the shift is higher than it would be from its Fermi level, by up to its gap. The reference's hole is corrected for its periodic images, and that is subtracted with it.", "A positive shift is a higher binding energy than the reference's. The initial-state part is from the level's depth in the ground state, and the screening part is positive where the hole is screened less well than in the reference. Satellites, vibrations and surfaces are left out.", "The level's depth is from the crystal's own cell, and the screening part from two runs of the supercell with the same settings, with the hole and without. There the hole's atom is a species of its own, and the others may have softer PAW files.", "The reference was calculated at its measured structure.", "The remaining notes are on the crystal's structure and ground state.", "The gap of an oxide of Zn, Cd, In or tetravalent Sn in r²SCAN is often half the real one."], "structure": {"cell": {"a": 5.016, "c": 13.051}, "sites": [["Zn", "6a", 0, 0, 0], ["Ge", "6a", 0, 0, 0.2238], ["O", "18b", 0.0542, 0.345, 0.2967]], "relaxed_in": "r²SCAN", "starting_structure": "a calculated one from the Open Quantum Materials Database"}, "values": {"binding_energy_from_the_valence_band_top_eV": 29.33, "binding_energy_shift_eV": -0.03, "initial_state_part_eV": -0.85, "screening_part_eV": 0.83, "counted_from": "the valence band's top", "reference_counted_from": "the valence band's top"}, "ground_state": {"method": "r²SCAN", "program": "our DFT code", "energy_above_hull_meV_per_atom": 81, "magnetic_order": "none"}, "notes_on_the_results": {"notes": ["The remaining notes are on the crystal's structure and ground state.", "Another structure of this formula, one from the Materials Project in space group R-3, lies 65 meV per atom below the crystal."]}, "run_times": {"this_property": ["Our DFT code, r²SCAN DFPT permittivity and Born charges with their ground state (10 atoms, 6×6×6 k-mesh, 6×6×6 k-mesh for the density and further k-points of its own for the field's response): 6 s on 16 vCPUs (AMD EPYC).", "Our DFT code, r²SCAN DFPT permittivity and Born charges with their ground state (2 atoms, 9×9×9 k-mesh, 9×9×9 k-mesh for the density and further k-points of its own for the field's response): 6 s on 4 vCPUs (AMD EPYC).", "pydefect, image-charge correction, 2 runs: 2 to 3 s each on 4 vCPUs (AMD EPYC).", "Its runs, timed or not, include those on its reference."]}}